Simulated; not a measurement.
{"formula": "RuGa", "space_group": "Pm-3m", "property": "relaxed structure and ground state", "method": {"name": "LAK", "program": "VASP 6.6.1", "in_general": "The crystal is relaxed with density functional theory in VASP, a plane-wave PAW code, using LAK, a meta-GGA functional, with spin. DFT starts from a learned potential's guess (PET-MAD or PET-OMat) where that lies near the starting structure, and from the starting structure too where the guess goes far. A few collinear magnetic orders are tried wherever a moment survives, and the relaxation keeps the starting symmetry unless such an order lowers it. All this is at 0 K, for perfectly ordered crystals, without zero-point energy, spin–orbit coupling, a Hubbard U or long-range dispersion forces. VASP gives the energies, forces and stresses, and our own optimiser moves the atoms and the cell, with the stress corrected for the finite cutoff."}, "caution": "Some of these results are doubtful; see the notes after them.", "structure": {"cell": {"a": 3.039}, "sites": [["Ru", "1a", 0, 0, 0], ["Ga", "1b", 0.5, 0.5, 0.5]], "relaxed_in": "LAK", "starting_structure": "a measured one from the Crystallography Open Database", "before_relaxation": {"space_group": "Pm-3m", "cell": {"a": 3.01}, "sites": [["Ru", "1a", 0, 0, 0], ["Ga", "1b", 0.5, 0.5, 0.5]]}}, "values": {"volume_Å3_per_atom": 14.03, "density_g_per_cm3": 10.11, "formation_energy_eV_per_atom": -0.343, "band_gap_eV": 0.0, "magnetic_order": "ferromagnetic", "net_spin_moment_μB_per_formula_unit": 0.29, "largest_atomic_spin_moment_μB": 0.3}, "measured": ["Measured at an unlisted temperature: a = 3.010 Å (Monatshefte für Chemie 94, 838, 1963; COD 1523920). The relaxed volume is 2.9% larger."], "notes_on_the_results": {"notes": ["Relaxed RuGa: space group Pm-3m, 2 atoms in the primitive cell, 14.03 Å³ per atom, 10.11 g/cm³", "Neighbours: Ru has 8 Ga at 2.63 Å and 6 Ru at 3.04 Å. Ga has 8 Ru at 2.63 Å and 6 Ga at 3.04 Å.", "Formation energy: −0.343 eV per atom, from hcp Ru (space group P6_3/mmc) and α-Ga (space group Cmce).", "Magnetism: ferromagnetic, with a net moment of 0.29 μB per formula unit (μ₀M = 0.120 T). The moments within atomic spheres, whose radii are about 0.4 of each atom's shortest bond and so grow with it, are Ru 0.30 μB. DFT often gives a metal weak moments that the real one lacks, so these may not be real.", "This is the lowest state found from five collinear starts. On the structure relaxed from parallel spins, rougher runs with fewer k-points give the states these energies in meV per Ru: parallel, 0; no moments, +1.7. With each relaxed and with the full k-points, the best other state lies 4.9 meV per Ru higher.", "Band gap (LAK): none, so it is a metal. The density of states at the Fermi level, averaged over about 0.1 eV, is 0.69 per eV per atom. Its spin polarisation is 44%, in favour of the minority spin."]}, "run_times": {"this_calculation": ["VASP, LAK single point, 8 runs (light settings): from 38 s (2 atoms, 256 k-points, spin-polarised) to 8.3 min (4 atoms, 1,024 k-points, spin-polarised) on 4 vCPUs (AMD EPYC), summing to 20 min.", "The learned potential PET-OMat, finite-difference Hessian to precondition DFT's relaxation, 3 runs (2 atoms): 7 to 11 s each on 4 vCPUs (AMD EPYC), summing to 27 s.", "VASP, LAK relaxation, 2 runs (2 atoms, 3 steps): 2.6 min (4,000 k-points) and 2.9 min (13×13×13 k-mesh, spin-polarised) on 4 vCPUs (AMD EPYC).", "VASP, LAK relaxation (2 atoms, 4,000 k-points, spin-polarised, 3 steps): 4.8 min on 16 vCPUs (AMD EPYC).", "VASP, LAK single point with band energies (2 atoms, 4,000 k-points, bands at 140 k-points, spin-polarised): 3.2 min on 4 vCPUs (AMD EPYC).", "Together these used 3.2 vCPU-hours."]}}